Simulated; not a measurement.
{"formula": "SrCaH2Cl2", "space_group": "P4mm", "property": "electric field gradients and quadrupole couplings", "method": {"name": "r²SCAN", "program": "dft", "known_error": "In our tests on 74 crystals, 83 quadrupole couplings of various elements lay typically 10% from the measured ones, and within 25% four times in five, though small ones can be far off."}, "notes": ["The gradients are for atoms at rest. Vzz is the tensor's principal value of largest size. A coupling is the size of eQVzz/h, for the isotope's tabulated quadrupole moment Q (Stone, IAEA, INDC(NDS)-0833, 2021). A site's number counts its element's sites in the structure's order.", "Our tests had no ²H.", "The remaining notes are on the crystal's structure and ground state.", "The gap in r²SCAN is typically 20 to 30% too narrow, by our tests."], "caution": "Some of these results are doubtful; see the notes after them.", "structure": {"cell": {"a": 3.969, "c": 6.899}, "sites": [["Sr", "1a", 0, 0, 0], ["Ca", "1b", 0.5, 0.5, 0.3968], ["H", "2c", 0.5, 0, 0.2094], ["Cl", "1a", 0, 0, 0.5445], ["Cl", "1b", 0.5, 0.5, 0.8414]], "relaxed_in": "r²SCAN", "starting_structure": "a calculated one from the Open Quantum Materials Database"}, "values": {"sites": {"Sr": {"Vzz_1e21_V_per_m2": 0.55, "asymmetry": 0.0, "isotope": "87Sr", "quadrupole_coupling_size_MHz": 4.09, "highest_NQR_line_MHz": 0.682}, "Ca": {"Vzz_1e21_V_per_m2": 0.74, "asymmetry": 0.0, "isotope": "43Ca", "quadrupole_coupling_size_MHz": 0.733, "highest_NQR_line_MHz": 0.157}, "H": {"Vzz_1e21_V_per_m2": -0.012, "asymmetry": 0.91, "isotope": "2H", "quadrupole_coupling_size_MHz": 0.0008, "highest_NQR_line_MHz": 0.0008}, "Cl1": {"Vzz_1e21_V_per_m2": -2.21, "asymmetry": 0.0, "Vzz_axis": "along c (towards a neighbouring Sr)", "isotope": "35Cl", "quadrupole_coupling_size_MHz": 4.37, "highest_NQR_line_MHz": 2.18}, "Cl2": {"Vzz_1e21_V_per_m2": -0.35, "asymmetry": 0.0, "Vzz_axis": "along c (towards a neighbouring Ca)", "isotope": "35Cl", "quadrupole_coupling_size_MHz": 0.697, "highest_NQR_line_MHz": 0.348}}}, "ground_state": {"method": "r²SCAN", "program": "dft", "energy_above_hull_meV_per_atom": 13, "magnetic_order": "none"}, "notes_on_the_results": {"notes": ["By Löwdin's projections, Cl1's p orbital along the axis of Vzz holds 1.84 electrons, and the two across it 1.84 each on average; Cl2's p orbital along the axis of Vzz holds 1.83 electrons, and the two across it 1.81 each on average. These counts move charge from anions to cations, so they compare only between sites with like neighbours, and to about 0.03 electron. In our tests an imbalance of under 0.2 electron followed the gradient poorly.", "Where the asymmetry is near 1, Vzz's sign and axis say little."]}, "run_times": {"this_property": ["r²SCAN single point with electric field gradients (6 atoms, 384 k-points): 9 s on 4 vCPUs (Intel Xeon).", "r²SCAN single point (6 atoms, 384 k-points): 12 s on 4 vCPUs (Intel Xeon).", "Together these used 84 vCPU-seconds."]}}